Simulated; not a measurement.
{"formula": "Ni4PdPt3", "space_group": "P4/mmm", "property": "Bader charges", "method": {"name": "r²SCAN, with Bader's analysis of the density", "program": "our DFT code", "known_error": "In our tests on over 100 crystals, our DFT code's and VASP's mean charges of an element differed by 0.01 e in the median, and by about 0.3 e at most, in perchlorates, where our DFT code's match a calculation with all the electrons."}, "notes": ["Sites are numbered by element in the order of the structure's list, and are given only where an element's atoms differ by 0.05 e or more.", "A Bader charge is not an oxidation state: in a salt it's usually smaller, and in an alloy it also counts how the atoms share the space.", "Our own script averages the atoms' charges, and gives any maximum of the density on a bond between two like atoms of a non-metal or metalloid to those atoms.", "Electrons between the atoms, as in an electride, count as an atom's unless the density has a maximum there.", "The values leave out spin–orbit coupling.", "The remaining notes are on the crystal's structure and ground state.", "r²SCAN can give a metal moments that are too large, or that the real one lacks, and can choose the wrong order."], "structure": {"cell": {"a": 3.105, "c": 10.883}, "sites": [["Ni", "2g", 0, 0, 0.1264], ["Ni", "2g", 0, 0, 0.3749], ["Pd", "1c", 0.5, 0.5, 0], ["Pt", "1d", 0.5, 0.5, 0.5], ["Pt", "2h", 0.5, 0.5, 0.2496]], "relaxed_in": "r²SCAN", "starting_structure": "a calculated one from the Alexandria database"}, "values": {"mean_charges_e": {"Ni": 0.39, "Pd": -0.24, "Pt": -0.45}, "charges_of_unlike_sites_e": {"Ni1": 0.36, "Ni2": 0.42}, "mean_basin_volumes_Å3": {"Ni": 10.0, "Pd": 15.1, "Pt": 16.6}}, "ground_state": {"method": "r²SCAN", "program": "our DFT code", "energy_above_hull_meV_per_atom": 74, "magnetic_order": "ferromagnetic"}, "run_times": {"this_property": ["Our DFT code, r²SCAN single point with Bader charges (8 atoms, 864 k-points, spin-polarised): 2.1 min on 4 vCPUs (Intel Xeon)."]}}